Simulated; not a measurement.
{"formula": "FeSb2O4", "space_group": "P4_2/mbc", "property": "the electronic and static permittivities, Born charges and optical vibrations at Γ", "method": {"name": "the dielectric response, starting from the crystal as relaxed in r²SCAN0", "program": "our DFT code", "run_in": "r²SCAN+U, with HSE06's ε∞", "as_run": ["A magnet's response isn't set up here in r²SCAN0, and r²SCAN gave no gap of 0.3 eV or more, so the crystal was relaxed again in r²SCAN+U, with a U of 2.5 eV on Fe. Its cell is then 2.1% larger, and its gap on the k-mesh is 1.60 eV."], "in_general": "Perturbation theory gives the electronic permittivity and, except in most magnets, the Born charges. Where it can't take the ground state's functional, another stands in. Harmonic vibrations give the ions' part. Against measurements, r²SCAN's electronic permittivity was typically 5% off (HSE06's 2%), at worst 31% high or 66% low, and the top frequency 3%. Across 120 crystals, r²SCAN's static permittivity was typically 4% off below 20, and 21% above. Our DFT code gives the electrons' response and force constants. A repeat uses VASP. Our own scripts take slopes where runs give only forces or Berry phases, impose symmetry and sum rules, find the modes, and apply Gonze and Lee's formulas."}, "caution": "Some of these results are doubtful; see the notes after them.", "values": {"electronic_permittivity": "4.35 (in HSE06, on the structure from r²SCAN+U)", "static_permittivity": null, "refractive_index": "2.086 (in HSE06, on the structure from r²SCAN+U)", "birefringence": "0.071 (in HSE06, on the structure from r²SCAN+U)", "lowest_optical_vibration_at_Γ_in_cm⁻¹": "-76 (in r²SCAN+U)", "highest_vibration_at_Γ_without_the_longitudinal_shift_in_cm⁻¹": "731 (in r²SCAN+U)", "highest_vibration_at_Γ_with_the_longitudinal_shift_in_cm⁻¹": 731}, "structure": {"cell": {"a": 8.645, "c": 5.859}, "sites": [["Fe", "4d", 0, 0.5, 0.25], ["Sb", "8h", 0.1665, 0.1766, 0], ["O", "8g", 0.18, 0.68, 0.25], ["O", "8h", 0.1393, 0.3974, 0]], "relaxed_in": "r²SCAN0", "starting_structure": "a measured one from the Crystallography Open Database"}, "notes_on_the_results": {"notes": ["A magnet's response isn't set up here in r²SCAN0, and r²SCAN gave no gap of 0.3 eV or more, so the crystal was relaxed again in r²SCAN+U, with a U of 2.5 eV on Fe. Its cell is then 2.1% larger, and its gap on the k-mesh is 1.60 eV.", "Our DFT code calculated the vibrations at Γ and the Born charges in r²SCAN+U, from the forces and the Berry phases with atoms moved, for the relaxed crystal, in its magnetic order. Perturbation theory here doesn't take that functional with spin, so the electronic permittivity is HSE06's, on the same structure. The field's k-mesh was a little too coarse. So the response is corrected by half of the change that PBEsol+U shows from that mesh to a converged one, since HSE06's electronic permittivity changed by about that share in our tests. Uncorrected, its mean is 4.27. In our tests HSE06's electronic permittivity was 5% below the measured one in MnO, and 7 to 25% below PBEsol+U's in four oxides.", "Electronic permittivity ε∞, with the ions held: 4.25 in the plane of a and b and 4.55 along c, with a mean of 4.35. Well below the gap and above the vibrations, the mean gives a refractive index of 2.086, and the birefringence is 0.071, with the higher index for a field along c.", "Born charges in e, as means over directions: Fe +2.40 (principal values +2.19, +2.38 and +2.63), Sb +3.06 (principal values +2.20, +3.48 and +3.50), O1 −2.14 (principal values −3.54, −1.90 and −0.97), O2 −2.12 (principal values −3.21, −1.79 and −1.37).", "The static permittivity is too unsure to count as a result. A vibration at Γ is imaginary, at 76i cm⁻¹, so in r²SCAN+U the crystal would distort, unless zero-point motion or heat holds it. The ions' response holds only at a minimum. Moving the atoms along the vibration at 76i cm⁻¹ would lower the space group to C2/c or P2_1/c, or further, depending on how its components are combined. As calculated, the static permittivity would be 8.56 in the plane of a and b and 11.9 along c, with a mean of 9.66.", "Optical vibrations at Γ, without the longitudinal shift, run from 76i to 731 cm⁻¹, and number 81. The lowest one's kinetic energy is 93% O, and the highest one's 93% O. With the field that a long polar wave brings, the polar vibrations reach 713 cm⁻¹ at most, so the highest frequency is still the 731 of one that isn't polar.", "By site, the lowest vibration's kinetic energy is 57% O2 and 36% O1.", "For comparison, the crystal was relaxed again and calculated wholly in PBEsol, with a U of 3.5 eV on Fe. Its volume there is 1.9% smaller. That gives a mean electronic permittivity of 5.25 and no firm static one, with the lowest vibration at 59i cm⁻¹."], "on_the_method": {"caveats": ["The static permittivity is too unsure to count as a result. A vibration at Γ is imaginary, at 76i cm⁻¹, so in r²SCAN+U the crystal would distort, unless zero-point motion or heat holds it.", "Our DFT code calculated the vibrations at Γ and the Born charges in r²SCAN+U, from the forces and the Berry phases with atoms moved, for the relaxed crystal, in its magnetic order. Perturbation theory here doesn't take that functional with spin, so the electronic permittivity is HSE06's, on the same structure. The field's k-mesh was a little too coarse. So the response is corrected by half of the change that PBEsol+U shows from that mesh to a converged one, since HSE06's electronic permittivity changed by about that share in our tests. Uncorrected, its mean is 4.27. In our tests HSE06's electronic permittivity was 5% below the measured one in MnO, and 7 to 25% below PBEsol+U's in four oxides."]}}, "run_times": {"this_calculation": ["Our DFT code, r²SCAN single point (28 atoms, 24 k-points, spin-polarised): 22 s on 4 vCPUs (AMD EPYC).", "Our DFT code, r²SCAN single point, 2 runs (28 atoms, spin-polarised): 17 s (90 k-points) and 20 s (128 k-points) on 16 vCPUs (AMD EPYC).", "Our DFT code, r²SCAN relaxation (28 atoms, 54 k-points, spin-polarised, 6 steps): 26 s on 16 vCPUs (AMD EPYC).", "Our DFT code, r²SCAN+U single point, 2 runs (28 atoms, 24 k-points, spin-polarised): 21 to 23 s each on 4 vCPUs (AMD EPYC).", "Our DFT code, r²SCAN+U single point (28 atoms, 90 k-points, spin-polarised): 32 s on 16 vCPUs (Intel Xeon).", "Our DFT code, r²SCAN+U search for the lowest filling of the orbitals (28 atoms, 8 k-points, spin-polarised, light settings): 53 s on 4 vCPUs (AMD EPYC).", "Our DFT code, r²SCAN+U relaxation (28 atoms, 24 k-points, spin-polarised, 6 steps): 36 s on 16 vCPUs (Intel Xeon).", "Our DFT code, r²SCAN+U single point with band energies, 2 runs (28 atoms, 90 k-points, spin-polarised): 36 s (bands at 5 k-points) and 71 s (bands at 58 k-points) on 16 vCPUs (Intel Xeon).", "Our DFT code, r²SCAN+U finite-difference Γ-point phonons with their ground state (28 atoms, 45 k-points, spin-polarised): 23 min on 16 vCPUs (AMD EPYC).", "Our DFT code, r²SCAN+U single point with Berry-phase polarisation, 14 runs (28 atoms, 80 k-points, spin-polarised): 2.0 to 8.8 min each on 16 vCPUs, summing to 71 min.", "Our DFT code, HSE06 single point (28 atoms, 8 k-points, spin-polarised): 2.2 min on 16 vCPUs (AMD EPYC).", "Our DFT code, HSE06 DFPT permittivity and Born charges with their ground state (28 atoms, 8 k-points, spin-polarised): 15 min on 32 vCPUs (AMD EPYC).", "Our DFT code, PBEsol+U single point, 4 runs (28 atoms, spin-polarised): from 17 s (24 k-points) to 55 s (90 k-points) on 4 vCPUs (AMD EPYC), summing to 2.2 min.", "Our DFT code, PBEsol+U search for the lowest filling of the orbitals (28 atoms, 8 k-points, spin-polarised, light settings): 39 s on 4 vCPUs (AMD EPYC).", "Our DFT code, PBEsol+U single point with band energies, 4 runs (28 atoms, 90 k-points, spin-polarised): from 30 s to 2.0 min (both of those: bands at 58 k-points) on 16 vCPUs, summing to 3.9 min.", "Our DFT code, PBEsol+U DFPT permittivity and Born charges with their ground state, 2 runs (28 atoms, spin-polarised): 2.6 min (8 k-points) and 8.3 min (45 k-points, 96-point k-mesh for the field's response in a reduced basis) on 16 vCPUs (Intel Xeon).", "Our DFT code, PBEsol+U relaxation (28 atoms, 24 k-points, spin-polarised, 7 steps): 24 s on 16 vCPUs (AMD EPYC).", "Our DFT code, PBEsol+U DFPT Γ-point phonons, permittivity and Born charges with their ground state (28 atoms, 54 k-points, 96-point k-mesh for the field's response in a reduced basis, spin-polarised): 48 min on 16 vCPUs (AMD EPYC).", "Together these used 52 vCPU-hours."]}}